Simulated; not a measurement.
{"formula": "MgGa2Br8", "space_group": "C2/m", "property": "effective masses", "method": {"name": "r²SCAN+rVV10 without spin–orbit coupling or phonons, as the bare bands' conductivity masses, averaged over each edge's carriers at 300 K", "program": "The DFT code and BoltzTraP2 26.3.1", "known_error": "In our tests against HSE06 with spin–orbit coupling, r²SCAN's mean masses were 8% off for the electrons of 12 semiconductors and 13% off for the holes of nine, which were mostly too light."}, "notes": ["A carrier's mass is the harmonic mean over directions.", "The distance to the next band is the least at one k-point, among the states within 0.1 eV of the edge.", "Coordinates of k are in the reciprocal axes of the conventional cell.", "The remaining notes are on the crystal's structure and ground state.", "The gap of a halide in r²SCAN+rVV10 is typically 25 to 35% too narrow, by our tests."], "caution": "Some of these results are doubtful; see the notes after them.", "structure": {"cell": {"a": 13.319, "b": 8.052, "c": 6.292, "beta": 92.79}, "sites": [["Mg", "2a", 0, 0, 0], ["Ga", "4i", 0.1775, 0, 0.6222], ["Br", "4i", 0.1741, 0, 0.2485], ["Br", "4i", 0.3426, 0, 0.7392], ["Br", "8j", 0.0852, 0.2255, 0.758]], "relaxed_in": "r²SCAN+rVV10", "starting_structure": "a calculated one from the Alexandria database"}, "values": {"electron_mass_mₑ": 0.51, "electron_masses_by_direction_mₑ": {"along a": 0.37, "along b": 0.5, "normal to the ab plane": 0.89}, "electron_density_of_states_mass_mₑ": 0.51, "effective_density_of_conduction_states_at_300_K_per_cm3": 9.2e+18, "conduction_bottom_at": "Γ", "distance_to_the_next_conduction_band_eV": 0.59, "hole_mass_mₑ": 2.5, "hole_masses_by_direction_mₑ": {"along b": 1.1, "at 21° from [101]": 5.1, "at 18° from [10−1]": 7.8}, "hole_density_of_states_mass_mₑ": 4.5, "effective_density_of_valence_states_at_300_K_per_cm3": 2.4e+20, "valence_top_at": "near k = (0.33, 0, 0.12)", "distance_to_the_next_valence_band_eV": 0.0}, "ground_state": {"method": "r²SCAN+rVV10", "program": "dft", "energy_above_hull_meV_per_atom": 7, "magnetic_order": "none"}, "notes_on_the_results": {"notes": ["With spin–orbit coupling the valence top is at Γ, so the holes' masses may differ from these.", "The remaining notes are on the crystal's structure and ground state.", "The crystal's relaxation moved far from the starting structure.", "The crystal lies 7 meV per atom above another structure of this formula, one built by analogy with a form of MgAl₂Cl₈, in space group C2/c."]}, "run_times": {"this_property": ["r²SCAN+rVV10 single point with band energies, 6 runs (11 atoms, 30 k-points): from 10 s (bands at 48 k-points) to 32 s (bands at 320 k-points) on 16 vCPUs (Intel Xeon), summing to 90 s.", "r²SCAN+rVV10 single point with band energies (11 atoms, 30 k-points, bands at 1 k-point): 11 s on 4 vCPUs (Intel Xeon).", "BoltzTraP2, band interpolation and Boltzmann transport (11 atoms, 7 bands, 640 irreducible k-points): 20 s on 4 vCPUs (AMD EPYC).", "Together these used 26 vCPU-minutes."]}}